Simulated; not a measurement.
{"title": "Selective deposition: Ru(tmm)(CO)₃ [tricarbonyl(trimethylenemethane)ruthenium] on a layer of the inhibitor aniline on bare Ir(111)", "layer": {"each_molecule_binds_by": "aniline → aniline*", "molecules_in_the_full_cell": 2, "molecules_per_nm2": 1.3, "note": "The layer is taken as given here, whether or not it would form and last at a process's temperature."}, "notation": "A star marks what is bound to the surface, and an inhibitor's group is written as its formula in square brackets.", "series": [{"series": "Selective deposition: Ru(tmm)(CO)₃ [tricarbonyl(trimethylenemethane)ruthenium] on a layer of aniline on each surface", "what_changes": "the surface"}, {"series": "Selective deposition: each precursor on a layer of aniline on bare Ir(111)", "what_changes": "the precursor"}, {"series": "Selective deposition: Ru(tmm)(CO)₃ [tricarbonyl(trimethylenemethane)ruthenium] on a layer of each inhibitor on bare Ir(111)", "what_changes": "the inhibitor"}], "method": {"slab": "The slab was cut from the bulk crystal, with 4 atomic layers. The lowest 2 are held at the bulk's places. Its pattern was then repeated in a wider cell. Learned potentials proposed the layer's packing. For this record DFT relaxed all but the 50 held atoms of the slab's 128 (Ir₁₀₀C₁₂H₁₄N₂), in a periodic cell of 13.55 by 13.55 Å at 120° (1.59 nm²) that is 27.5 Å high. Those atoms and that height are the full layer's.", "dft": "Plane-wave PAW DFT, with a cutoff of 570 eV (around which the plane waves fade out), a 2×2 mesh of k-points shifted from Γ by 0.5 and 0.5 of a step, Gaussian smearing of 0.2 eV and a dipole correction. Each gas is one molecule in a box, at the same cutoff. Structures were converged on r²SCAN+rVV10's own forces, to 0.05 eV/Å, or at worst 0.1, unless a doubt says otherwise, by our optimiser, in which a learned potential only chooses the next point. Each energy is then a single point with a search for lower electronic states, magnetic ones included. The values in optB88-vdW and rev-vdW-DF2 are such single points on r²SCAN+rVV10's structures, and not those methods' own minima or saddles.", "search": "The structures were proposed by the potential PET-MAD (PET-MAD-S 1.6, learned from r²SCAN without spin), with D3(BJ) added. For binding, the whole precursor was dropped on the layer from up to 32 starts, and the lowest were briefly annealed with the layer. A reaction's own start counts as bound too, unless the potential's way in to it has a hump that would hinder it. A lower start behind such a hump is noted, or listed as a reaction if it binds by over 1.8 eV. Each search's energies count from the lowest, in DFT, of a few forms of the layer alone, among them any lower one that it had itself made. These reactions were searched, unless a note says otherwise: the sort that is fastest on the clean face and up to two others, at the roomiest places that the layer leaves, and the likeliest of a few sorts of attack on the inhibitor. For each, the precursor was lowered into the layer from up to 32 starts, held with its bonds half made, and annealed. The lowest structures were climbed to saddles, or scanned along those bonds. Where the top was low, the precursor was also drawn back out by stages, to look for a higher point on its way in. DFT then converged the best path's top and its products, but didn't follow the path between them. A saddle has a negative curvature in DFT along the reacting bonds, and may have soft unstable motions besides. Where none was reached, the top is a structure that springs held, without the springs' energy, which can lie above or below the true saddle. Where the way in has a top too, the values are for the one whose free energy at 500 K is estimated to be higher, and each rate takes whichever is higher by its own method and temperature. A second learned potential also annealed some of the best structures, and its structure is used where DFT found that clearly lower. A lower pose or path, or another reaction altogether, may exist.", "states": "All of these are r²SCAN+rVV10's, unless a key names another method. An atom's number is its place in the cell, and a bonded neighbour is any atom within about 1.3 times the sum of the covalent radii, which at a saddle can be a mere contact. Energies count from the surface before the step, with any arriving gas far away. The dipole is the whole cell's, and is positive where its positive end is on top. The room above a site is the mean distance to the inhibitors' nearest heavy atom from points 1.5, 3 and 4.5 Å above it, each counted up to 6 Å. Positions are those of the precursor and the atoms that hold it, with the vacuum along +z.", "rates": "Rates are by transition-state theory, from each named method's energies on r²SCAN+rVV10's structures, with a value for each temperature. The spread is the range of the methods' logarithms. rev-vdW-DF2 and optB88-vdW are close kin, so their agreement shows little. Gases are ideal, with their translation, rigid rotation, symmetry number and spin. Estimated vibrations come from a rule of ours, which turns a gas's rigid motions into soft vibrations and is fitted to calculated ones, so their prefactors are only typical ones. On 919 calculated states, most of them outside that fit, it misses the free energy's thermal part by 12% on average (about 13-fold in a rate at 280 °C), and by far more with bulky ligands, so it's shifted to match a like calculated state where there is one. For a bulky precursor that is bonded or reacting on an insulator's layer, that shift instead comes from fits of ours to how tightly its structure is held, made on about 4,000 calculated states. With each face left out in turn, they miss those states' thermal part by 5% on average (about threefold in a rate at 250 °C). They're less sure in the most crowded states, and at a top that is no saddle. On a conductor's layer the same fits are used, and are less sure, since they were made on insulators. They're corrected there by half of their mean miss on the clean face, for that precursor or else for others. Every site is taken to cover 0.2 nm², to match the calculated one, to ignore its neighbours and to trap each molecule that strikes it while it's empty. Desorption follows from that by detailed balance. “At once” marks a constant over kT/h, about 10¹³ s⁻¹, where this theory fails and no spread is given. A reaction's rate is how fast an unreacted site is converted for good, if that were its only reaction. A product can fall back until its by-product leaves, or until a further step uses it up, which is assumed to take a second. Only the time that a site spends unreacted is counted, so a rate can exceed that step's. A reaction with no barrier, whose product lies below the bound molecule, is taken straight from the gas, with no wait as that molecule, so its rate is an upper limit. An H atom that splits off an arriving molecule on a metal is assumed not to return. The rate includes the wait for a molecule, so it can't exceed the collisions, and methods that all reach that limit may still differ on the barrier. Tunnelling, other conformers and a weakly bound molecule's free gliding are left out, so the spread isn't the whole error. These are single steps on an ideal face, and not rates of growth."}, "known_errors": ["A second check judged r²SCAN+rVV10's mean errors by pass marks that we fixed beforehand. Its measurements are mostly of small molecules, and its desorptions mostly of weakly bound ones, near 200 K. The 55 free-energy barriers to desorption from metals were 22% off, mostly too high, which passes, but is no better than guessing one value for all (rev-vdW-DF2 was 30% off, mostly too low, and misses). Without Au and Ag r²SCAN+rVV10's error is 32%, which would miss. The 31 on bare oxides and graphite were 18% off, which passes (rev-vdW-DF2 was 29% off, and misses). The 20 prefactors of desorption were 1.5 decades off, mostly too high, which only just passes, but is no better than guessing one value for all. The 16 free-energy barriers to a first reaction on metals were 26% off, mostly too low, which misses (rev-vdW-DF2 was 26% off, mostly too low, and misses). The 14 free-energy barriers to a layer's decomposition on metals were 51% off, mostly too high, which misses, and is no better than guessing one value for all (rev-vdW-DF2 was 50% off, and misses). The worst was four times too high, in a perfect layer that left its fragments no free site, and 3 more layers gave no value. The 10 chances that a precursor reacts at a collision were 4.2 decades off, too high in 8, which misses, and is no better than guessing one value for all (rev-vdW-DF2 was 4.0 decades off, too high in 8, and misses). About half of those references are our estimates from the dose that saturates a face, whereas the calculation is for its best site. The 12 chances that H₂ or CH₄ reacts at a collision with a metal were 1.6 decades off, too high in 12, which passes (rev-vdW-DF2 was 1.0 decades off, too high in 10, and passes). The 43 full layers' densities were 27% off, which misses. On metals the outcome was right for 42 of 43 molecules that react on heating, and 18 of 27 that leave whole, which misses. Another 5 of its slowest cases hadn't ended. No rate was checked for a precursor of Mo, Ru or Hf, on a native oxide, or for any precursor on a layer.", "The layer is one packing in a small periodic cell, on an ideal slab, and a missing molecule repeats in every cell. A real layer has a range of gaps, and boundaries and dirt, and can spread aside to make room. A co-reactant can also change it, as by hydrolysing a silane's remaining ligands. So these numbers don't say whether a real film grows. No barrier in a layer has been checked against a measurement.", "Forty cases on layers were searched again, from another seed and with twice the effort. In r²SCAN+rVV10, 76 bound states moved by 0.06 eV on average (5% of the binding), and three were lower by 0.2 to 0.9 eV. 126 reactions' tops moved by 0.15 eV (13% of their mean distance from the gas's level): 12 were lower by 0.2 to 1.3 eV, and 14 higher by 0.2 to 1.0. Both searches share their potentials and their rules for sites, and can miss the same path.", "Outside the rates, energies are electronic ones, extrapolated to no smearing, with no zero-point, thermal or entropy terms and no spin–orbit coupling. They hold for this slab and coverage, and the slab's size wasn't varied for this case.", "These are calculated steps on ideal slabs, and no forecast of whether or where a film grows, even where the methods agree. A rule that we built on such steps called 22 of 50 published cases of selective deposition rightly (44%), where always saying “no selectivity” gets 25."], "on_the_layer_with_one_molecule_missing": {"the_layer_alone": {"room_above_the_roomiest_site_Å": 5.6, "work_function_eV": 4.42, "dipole_e_Å": 1.09}, "binding": {"value": {"quantity": "adsorption energy of the whole precursor, which is negative where it binds", "eV": {"r²SCAN+rVV10": -3.4, "optB88-vdW": -2.69, "rev-vdW-DF2": -2.78}, "agreement": "The slab's 3 methods with dispersion agree on the sign, and span 0.71 eV, or 21% of r²SCAN+rVV10's value."}, "held_by": "bonding of its C to the face's Ir, bonding of its Ru to the face's Ir and hydrogen bonding of its O to an inhibitor's H", "shortest_distances_Å": {"its C to the face's Ir": 2.0, "its Ru to the face's Ir": 2.5}, "height_of_its_Ru_above_the_undisturbed_layer's_highest_heavy_atom_Å": -0.1, "bader_charge_of_the_bound_molecule_e": -0.6}, "reactions": [{"sort": "scission of one of its C–H bonds", "equation": "Ru(tmm)(CO)₃ → C₇H₅O₃Ru* + H*, by C–H scission", "outcome": "DFT converged a saddle, which in the learned potential leads from the whole precursor to the products. On the way in between the inhibitors, the potential found no hump that lay above both its own top of the reaction and a level 1.1 eV under the gas.", "values": [{"quantity": "energy of the saddle, from the layer and the gas apart", "eV": {"r²SCAN+rVV10": -3.34, "optB88-vdW": -2.59, "rev-vdW-DF2": -2.71}, "agreement": "The slab's 3 methods with dispersion agree on the sign, and span 0.75 eV, or 22% of r²SCAN+rVV10's value."}, {"quantity": "barrier, from the bound precursor to the saddle", "eV": {"r²SCAN+rVV10": 0.06, "optB88-vdW": 0.1, "rev-vdW-DF2": 0.08}, "agreement": "The slab's 3 methods with dispersion span 0.04 eV, about a value near zero."}, {"quantity": "that top less the same reaction's on the clean face, each from its own reactants apart, in its own cell and at its own best site, which needn't be the same one", "eV": {"r²SCAN+rVV10": -0.36, "optB88-vdW": -0.5, "rev-vdW-DF2": -0.42}, "agreement": "The slab's 3 methods with dispersion agree on the sign, and span 0.14 eV, or 39% of r²SCAN+rVV10's value."}, {"quantity": "reaction energy with all the products on the surface, from the layer and the gas apart", "eV": {"r²SCAN+rVV10": -3.84, "optB88-vdW": -3.09, "rev-vdW-DF2": -3.2}, "agreement": "The slab's 3 methods with dispersion agree on the sign, and span 0.75 eV, or 20% of r²SCAN+rVV10's value."}], "states": [{"state": "the reaction's top", "energy_eV": -3.34, "lengths_Å": {"C118–H123": 1.45, "H123–Ir85": 1.65, "C118–Ir85": 2.16}, "height_of_its_Ru_above_the_undisturbed_layer's_highest_heavy_atom_Å": -0.1, "bonded_neighbours_Å": {"Ir85": "H123 1.65, C118 2.16, 9 Ir at 2.64 to 2.84", "H123": "Ir85 1.65"}, "bader_charges_e": {"Ir85": 0.06, "C118": -0.24, "H123": 0.02}, "work_function_eV": 4.66, "dipole_e_Å": 0.87}, {"state": "the products on the surface", "energy_eV": -3.84, "lengths_Å": {"C118–H123": 2.77, "H123–Ir85": 1.74, "C118–Ir85": 2.06}, "height_of_its_Ru_above_the_undisturbed_layer's_highest_heavy_atom_Å": -0.1, "bonded_neighbours_Å": {"H123": "Ir85 1.74, Ir81 1.83"}, "bader_charges_e": {"Ir85": 0.13, "C118": -0.26, "H123": -0.11}, "work_function_eV": 4.72, "dipole_e_Å": 0.81}], "positions_Å": {"the reaction's top": "Ir85 8.07 6.26 12.70; Ir86 12.23 8.60 12.76; Ir90 10.71 6.21 12.57; Ir94 12.18 3.95 12.84; Ir100 9.47 8.63 12.67; Ru115 12.29 6.51 14.65; C116 9.51 8.39 14.79; C117 9.98 7.03 15.17; C118 9.48 5.95 14.31; C119 10.73 6.71 16.31; H120 10.06 9.18 15.29; H121 8.46 8.46 15.09; H122 9.52 4.97 14.78; H123 8.04 6.15 14.35; H124 10.67 5.71 16.73; H125 11.01 7.50 16.99; C126 12.23 4.32 14.81; O127 12.32 3.63 15.77; C128 12.43 8.59 14.76; O129 12.56 9.39 15.62; C130 13.69 6.44 15.88; O131 14.60 6.37 16.58"}}], "not_searched": ["No further reaction was searched, since in the learned potential the precursor reacts freely with the face itself."], "note_on_the_rates": "The bound precursor hardly leaves at these temperatures, so its metal is taken up however slowly it then reacts.", "rates": {"celsius": [150, 250, 350], "gas_pressure_Pa": 10, "log10_collisions_with_a_site_per_second": [4.2, 4.2, 4.1], "the_whole_molecule": {"vibrations": "estimated", "entropy_of_adsorption_J_per_mol_K_at_250_C_and_1_bar": -213, "desorption": {"log10_prefactor_per_second_at_250_C": 19.1, "arrhenius_activation_energy_eV_at_250_C": {"r²SCAN+rVV10": 3.33, "rev-vdW-DF2": 2.71, "optB88-vdW": 2.62}, "log10_rate_constant_per_second": {"r²SCAN+rVV10": [-20.6, -13.0, -7.9], "rev-vdW-DF2": [-13.3, -7.1, -2.9], "optB88-vdW": [-12.2, -6.2, -2.1], "spread": [8.4, 6.8, 5.8]}}, "log10_share_of_sites_taken_if_it_did_not_react": {"r²SCAN+rVV10": [0.0, 0.0, 0.0], "rev-vdW-DF2": [0.0, 0.0, 0.0], "optB88-vdW": [0.0, 0.0, 0.0], "spread": [0.0, 0.0, 0.0]}}, "reactions": [{"equation": "Ru(tmm)(CO)₃ → C₇H₅O₃Ru* + H*, by C–H scission", "vibrations": "estimated", "over_its_transition_state_from_the_bound_molecule": {"log10_rate_constant_per_second": {"r²SCAN+rVV10": ["at once", "at once", 13.1], "rev-vdW-DF2": ["at once", "at once", 13.0], "optB88-vdW": [12.8, 12.8, 12.8], "spread": [null, null, 0.3]}}, "log10_reverse_rate_constant_per_second": {"r²SCAN+rVV10": [6.7, 7.8, 8.5], "rev-vdW-DF2": [6.9, 7.9, 8.7], "optB88-vdW": [6.8, 7.9, 8.6], "spread": [0.2, 0.1, 0.2]}, "log10_chance_that_a_colliding_molecule_reacts_before_it_leaves": {"r²SCAN+rVV10": [0.0, 0.0, 0.0], "rev-vdW-DF2": [0.0, 0.0, 0.0], "optB88-vdW": [0.0, 0.0, 0.0], "spread": [0.0, 0.0, 0.0]}, "log10_rate_per_site_per_second": {"r²SCAN+rVV10": [4.2, 4.2, 4.1], "rev-vdW-DF2": [4.2, 4.2, 4.1], "optB88-vdW": [4.2, 4.2, 4.1], "spread": [0.0, 0.0, 0.0]}}]}}, "run_times": ["annealing of the layer with the learned potential PET-MAD and D3(BJ), 2 runs (114 to 128 atoms): 266 to 300 s each on 16 vCPUs (Intel Xeon).", "search for the precursor's poses on the layer with the learned potential PET-MAD and D3(BJ), 2 runs (131 to 145 atoms): 890 to 1,157 s each on 16 vCPUs (AMD EPYC).", "search for the precursor's reaction in the layer with the learned potential PET-MAD and D3(BJ), 2 runs (131 to 145 atoms): 1,820 to 1,837 s each on 16 vCPUs (AMD EPYC, Intel Xeon).", "r²SCAN+rVV10 relaxation of a molecule in the DFT code, with the learned potential PET-MAD choosing the steps (17 atoms): 77 s on 8 vCPUs (AMD EPYC).", "r²SCAN+rVV10 single point of a molecule in the DFT code, with a search for lower electronic states (17 atoms): 88 s on 8 vCPUs (AMD EPYC).", "r²SCAN+rVV10 relaxation, with the learned potential PET-MAD choosing the steps, 9 runs (114 to 145 atoms): 232 to 3,639 s each on 16 vCPUs (AMD EPYC, Intel Xeon).", "anneals by molecular dynamics, and relaxations with a learned potential, and not DFT, 4 runs (131 to 145 atoms): 112 to 236 s each on one shared H100.", "r²SCAN+rVV10 single point, with a search for lower electronic states, 9 runs (114 to 145 atoms): 1,651 to 6,536 s each on 16 vCPUs (AMD EPYC, Intel Xeon).", "r²SCAN+rVV10 search for a saddle in the DFT code, with the learned potential PET-MAD choosing the steps, 2 runs (131 to 145 atoms): 462 to 2,622 s each on 16 vCPUs (Intel Xeon).", "rev-vdW-DF2 single point, with a search for lower electronic states, 9 runs (114 to 145 atoms): 750 to 3,157 s each on 16 vCPUs (AMD EPYC, Intel Xeon).", "optB88-vdW single point, with a search for lower electronic states, 9 runs (114 to 145 atoms): 902 to 2,747 s each on 16 vCPUs (AMD EPYC, Intel Xeon).", "rev-vdW-DF2 single point of a molecule in the DFT code, with a search for lower electronic states (17 atoms): 53 s on 8 vCPUs (Intel Xeon).", "optB88-vdW single point of a molecule in the DFT code, with a search for lower electronic states (17 atoms): 62 s on 8 vCPUs (Intel Xeon)."]}